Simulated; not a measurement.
{"material": "amorphous SiO₂/largely crystalline HfO₂ with an oxide layer of 75% Ag and 25% Sr", "family": "dipole layers between amorphous silica and largely crystalline hafnia", "design": {"dopant": "Ag", "codopant": "Sr", "share": 25}, "added_cations_1e14_per_cm2": {"Ag": 5.44, "Sr": 1.81}, "method": "Learned potentials made this structure. NEP89 quenched the two films, and PET-MAD relaxed them, and then, with every mass set to 25 u, melted the middle of the stack at 5000 K, held it at 3200 K for 4.5 ps, cooled it to 1400 K in 9 ps and then to 100 K, and relaxed it. r²SCAN at 500 eV (PAW, Γ point, dipole correction) then relaxed it for up to 12 steps, towards 0.12 eV/Å. Atoms tagged 0 stayed where the potentials put them, and those tagged 2 moved as one body. The undoped stacks' and crystalline oxides' values were calculated beforehand in the DFT code, with the same PAW files. A threshold shift is the vacuum step of a blank, which is the same stack with a layer of HfO₂, less this stack's.", "check_against_measurements": "This method missed its check: for six elements, differences between mean shifts were 0.32 V off, where 0.25 was allowed and predicting no change gives 0.44. That supports a large change's direction, and not its size. The other quantities are unchecked. No measured shift was compared for Ag. Measured with Sr alone, in other stacks: the most negative of five caps of unknown dose (Kirsch et al., Applied Physics Letters, 2008), whose shifts were 0.25 to 0.6 V in size (Sivasubramani et al., VLSI Symposium 2007).", "limits": "There is no silicon channel, gate metal or fixed charge, and the layer was put at the interface by hand. The potentials have no explicit long-range electrostatics. PET-MAD's energies favour large dipoles more than r²SCAN's do, so it probably exaggerates differences between layers. The slab's free faces can set its gap. The melt's height is fixed by an assumed volume for each oxide, which the added thickness mostly repeats.", "note": "This is one small glass. Its step scatters from glass to glass by 0.6 to 1.2 V, depending on the layer, so only the mean of many is a prediction. A state's shares are as the DFT code divides it among the atoms, and another division would give other shares.", "zero_of_the_shifts": "The blank only adds HfO₂ to HfO₂, which should shift nothing, yet its vacuum step lies 0.26 ± 0.05 V from that of the stack with no layer, for an unknown cause. So the zero of these shifts is unsure by about that much, and those from the blank were mostly more negative than the measured ones.", "threshold_shift_of_all_cells_V": {"mean": -1.051, "standard_error": 0.075, "cells": 123, "mean_from_the_stack_with_no_layer": -0.787}, "r2SCAN": {"vacuum_step_hafnia_less_silica_eV": -0.56, "slab_gap_eV": 2.232, "highest_filled_state_shares": {"O": 0.49, "Si": 0.01, "Hf": 0.03, "Ag": 0.47, "Sr": 0.0}, "lowest_empty_state_shares": {"O": 0.42, "Si": 0.04, "Hf": 0.02, "Ag": 0.49, "Sr": 0.03}, "threshold_shift_V": -0.96, "largest_force_left_eV_per_angstrom": 0.11, "dopants": {"Ag": {"effective_coordination_number": 2.73, "oxygen_bond_angstrom": 2.24, "share_of_its_oxygens_on_Si": 0.29, "share_of_its_oxygens_on_Hf": 0.64}, "Sr": {"effective_coordination_number": 4.56, "oxygen_bond_angstrom": 2.53, "share_of_its_oxygens_on_Si": 0.5, "share_of_its_oxygens_on_Hf": 0.38}}, "Si_O_Si_bridges": 45, "oxygens_on_one_Si": 5, "O_O_bonds": 0}, "structure_from_the_learned_potentials": {"cell_angstrom": [10.5, 10.5, 29.0], "elements": "O Si O Si O O O Si O O Si Si O O Si Si O Si O Si O O O O O O Si O O Si Si O Si O O O O O O O O O Si O Si Si Si Si O O O O O O O O Si Si O O O O Si Si O O Si O O O O Si O O Hf O Hf O O O O O O O Hf Hf O Hf O O O O O O O O O O O Hf O Hf O O O Hf Hf O Hf O Hf O O O O Hf O O O O O Hf Hf Hf O Hf O Hf O O O O O Hf Hf O Hf Hf Hf O Hf O Hf O Ag O Sr O O O Ag O Sr Ag Ag Ag Ag", "tags": "1001101011100111000101100011100111001000000110010111100010001011001111101211211111111112221221112222222121112221222121212221111122212112222111221111111111111", "positions_angstrom": [[6.193, 1.91, 12.443], [8.084, 5.656, 6.765], [2.458, 1.23, 7.961], [1.933, 0.559, 12.283], [4.19, 6.183, 10.108], [4.621, 7.228, 5.67], [2.348, 3.113, 10.025], [8.967, 0.831, 7.349], [1.902, 6.936, 13.703], [5.828, 8.107, 10.526], [2.595, 3.43, 11.589], [7.81, 8.662, 6.967], [7.625, 8.585, 8.6], [8.37, 7.044, 10.627], [1.393, 6.358, 12.319], [6.617, 9.218, 9.685], [8.011, 5.58, 8.394], [2.859, 3.557, 5.932], [8.404, 7.239, 6.438], [8.759, 6.996, 12.212], [5.014, 1.647, 7.408], [10.279, 6.548, 12.387], [1.025, 0.218, 13.578], [6.356, 9.006, 6.335], [0.539, 3.223, 8.13], [4.599, 8.04, 8.133], [5.655, 2.9, 11.279], [9.098, 4.617, 10.645], [4.572, 7.116, 12.691], [5.016, 5.669, 6.084], [3.93, 6.607, 8.56], [7.302, 10.092, 10.846], [1.242, 7.394, 9.417], [1.888, 4.812, 12.051], [9.648, 1.973, 6.401], [4.716, 5.544, 7.662], [1.212, 0.635, 10.751], [10.43, 6.488, 9.117], [6.643, 5.344, 6.0], [5.637, 10.237, 8.923], [2.336, 6.854, 8.318], [2.965, 3.714, 7.544], [6.07, 1.26, 8.555], [6.602, 4.216, 11.268], [4.777, 7.181, 11.19], [10.417, 3.417, 6.611], [4.815, 8.59, 6.604], [8.482, 9.816, 11.904], [9.85, 0.458, 8.644], [9.77, 9.587, 10.996], [8.475, 0.551, 12.916], [2.178, 2.211, 12.538], [1.806, 7.173, 10.936], [3.967, 4.629, 5.337], [7.546, 1.38, 7.908], [0.984, 8.976, 9.209], [7.578, 1.847, 13.309], [3.644, 0.997, 6.819], [3.87, 9.921, 6.389], [9.304, 4.615, 6.38], [4.235, 3.554, 11.729], [1.226, 3.705, 5.628], [9.002, 5.914, 9.63], [8.077, 4.399, 11.907], [8.76, 9.914, 6.562], [3.258, 1.998, 5.572], [0.217, 10.245, 9.85], [8.343, 8.444, 12.806], [5.77, 2.212, 9.832], [7.928, 5.747, 12.836], [8.452, 3.152, 12.849], [2.073, 2.758, 8.496], [6.669, 7.729, 17.96], [3.233, 9.094, 21.841], [8.484, 3.731, 18.396], [4.34, 6.567, 15.316], [1.481, 7.98, 22.126], [1.411, 7.689, 19.971], [4.935, 5.316, 19.351], [6.991, 2.231, 17.76], [10.296, 7.519, 17.806], [10.198, 2.312, 17.926], [4.996, 10.491, 19.638], [3.289, 7.736, 18.03], [1.303, 3.648, 18.012], [3.332, 6.454, 19.575], [10.025, 9.994, 18.525], [10.232, 0.067, 23.229], [8.48, 4.164, 23.655], [4.979, 4.164, 23.663], [1.501, 3.737, 16.067], [8.483, 1.358, 23.604], [1.484, 9.418, 23.653], [5.032, 7.784, 20.011], [7.261, 1.754, 14.863], [10.078, 4.862, 17.983], [10.231, 9.094, 21.84], [8.48, 9.416, 23.655], [4.981, 6.607, 23.606], [3.233, 5.314, 23.231], [10.228, 1.317, 21.645], [3.233, 0.063, 23.232], [1.478, 6.608, 23.598], [8.474, 2.257, 19.974], [1.477, 1.36, 23.602], [10.389, 1.144, 19.583], [10.273, 6.305, 19.47], [3.213, 10.234, 17.962], [6.732, 0.065, 23.232], [3.234, 3.844, 21.841], [8.48, 2.729, 22.129], [1.574, 0.003, 19.763], [6.727, 3.845, 21.842], [3.233, 1.317, 21.649], [4.982, 9.415, 23.659], [3.244, 1.175, 19.454], [6.726, 6.568, 21.65], [1.417, 9.386, 16.254], [6.729, 9.096, 21.839], [1.426, 2.531, 19.972], [10.231, 6.566, 21.645], [8.48, 7.98, 22.129], [6.73, 5.313, 23.233], [1.518, 9.05, 18.216], [1.735, 5.253, 19.209], [8.562, 8.7, 17.988], [8.365, 9.592, 16.165], [4.929, 9.054, 18.214], [1.484, 4.166, 23.655], [3.233, 6.568, 21.648], [4.985, 1.358, 23.608], [4.952, 2.482, 19.994], [8.483, 6.605, 23.599], [7.058, 0.551, 16.46], [6.72, 6.3, 19.457], [10.232, 3.842, 21.84], [4.981, 7.977, 22.13], [1.483, 2.728, 22.128], [10.232, 5.314, 23.228], [8.454, 5.087, 19.911], [6.551, 1.32, 19.585], [8.557, 7.676, 19.876], [4.98, 2.727, 22.132], [6.73, 1.319, 21.648], [2.901, 5.178, 15.729], [7.283, 10.261, 18.486], [3.43, 8.673, 14.287], [5.421, 10.012, 16.43], [3.256, 10.181, 12.342], [2.936, 2.361, 17.852], [4.872, 5.046, 13.721], [7.154, 5.053, 17.769], [1.812, 1.305, 15.627], [5.86, 5.794, 16.353], [4.658, 3.768, 17.676], [10.046, 9.553, 14.718], [0.787, 7.113, 15.676]]}, "structure_after_r2SCAN": {"cell_angstrom": [10.5, 10.5, 29.0], "elements": "O Si O Si O O O Si O O Si Si O O Si Si O Si O Si O O O O O O Si O O Si Si O Si O O O O O O O O O Si O Si Si Si Si O O O O O O O O Si Si O O O O Si Si O O Si O O O O Si O O Hf O Hf O O O O O O O Hf Hf O Hf O O O O O O O O O O O Hf O Hf O O O Hf Hf O Hf O Hf O O O O Hf O O O O O Hf Hf Hf O Hf O Hf O O O O O Hf Hf O Hf Hf Hf O Hf O Hf O Ag O Sr O O O Ag O Sr Ag Ag Ag Ag", "tags": "1001101011100111000101100011100111001000000110010111100010001011001111101211211111111112221221112222222121112221222121212221111122212112222111221111111111111", "positions_angstrom": [[6.205, 1.918, 12.404], [8.084, 5.656, 6.765], [2.458, 1.23, 7.961], [1.957, 0.544, 12.233], [4.204, 6.183, 10.101], [4.621, 7.228, 5.67], [2.354, 3.126, 10.013], [8.967, 0.831, 7.349], [1.909, 6.944, 13.675], [5.826, 8.112, 10.508], [2.606, 3.433, 11.578], [7.81, 8.662, 6.967], [7.625, 8.585, 8.6], [8.369, 7.048, 10.618], [1.401, 6.359, 12.304], [6.624, 9.225, 9.689], [8.011, 5.58, 8.394], [2.859, 3.557, 5.932], [8.404, 7.239, 6.438], [8.768, 7.0, 12.204], [5.014, 1.647, 7.408], [10.285, 6.539, 12.348], [0.983, 0.218, 13.47], [6.356, 9.006, 6.335], [0.539, 3.223, 8.13], [4.599, 8.04, 8.133], [5.666, 2.919, 11.255], [9.103, 4.614, 10.627], [4.603, 7.098, 12.687], [5.016, 5.669, 6.084], [3.93, 6.607, 8.56], [7.331, 10.091, 10.834], [1.242, 7.397, 9.416], [1.888, 4.806, 12.038], [9.648, 1.973, 6.401], [4.716, 5.544, 7.662], [1.248, 0.655, 10.694], [10.43, 6.488, 9.117], [6.643, 5.344, 6.0], [5.637, 10.237, 8.923], [2.336, 6.854, 8.318], [2.965, 3.714, 7.544], [6.07, 1.26, 8.555], [6.612, 4.235, 11.254], [4.813, 7.16, 11.19], [10.417, 3.417, 6.611], [4.815, 8.59, 6.604], [8.509, 9.82, 11.9], [9.85, 0.458, 8.644], [9.798, 9.596, 10.995], [8.483, 0.565, 12.889], [2.222, 2.197, 12.513], [1.814, 7.168, 10.922], [3.967, 4.629, 5.337], [7.546, 1.38, 7.908], [0.984, 8.976, 9.209], [7.589, 1.856, 13.273], [3.644, 0.997, 6.819], [3.87, 9.921, 6.389], [9.304, 4.615, 6.38], [4.245, 3.571, 11.698], [1.226, 3.705, 5.628], [9.004, 5.918, 9.631], [8.088, 4.408, 11.895], [8.76, 9.914, 6.562], [3.258, 1.998, 5.572], [0.23, 10.251, 9.842], [8.352, 8.448, 12.787], [5.779, 2.236, 9.806], [7.944, 5.748, 12.826], [8.471, 3.153, 12.815], [2.073, 2.758, 8.496], [6.737, 7.712, 17.836], [3.308, 9.071, 21.709], [8.557, 3.725, 18.271], [4.352, 6.566, 15.278], [1.555, 7.957, 21.994], [1.479, 7.676, 19.838], [5.01, 5.301, 19.196], [7.037, 2.221, 17.646], [10.363, 7.5, 17.672], [10.266, 2.3, 17.796], [5.074, 10.482, 19.531], [3.364, 7.719, 17.908], [1.371, 3.633, 17.887], [3.41, 6.43, 19.438], [10.076, 9.974, 18.425], [10.306, 0.044, 23.097], [8.555, 4.142, 23.523], [5.054, 4.141, 23.531], [1.524, 3.715, 15.933], [8.557, 1.336, 23.472], [1.558, 9.396, 23.521], [5.104, 7.766, 19.884], [7.258, 1.78, 14.819], [10.154, 4.856, 17.868], [10.305, 9.071, 21.708], [8.554, 9.393, 23.523], [5.055, 6.584, 23.474], [3.307, 5.291, 23.099], [10.303, 1.294, 21.512], [3.308, 0.04, 23.1], [1.552, 6.585, 23.466], [8.547, 2.246, 19.849], [1.552, 1.337, 23.47], [10.451, 1.138, 19.45], [10.351, 6.292, 19.345], [3.304, 10.212, 17.878], [6.806, 0.042, 23.099], [3.308, 3.822, 21.708], [8.554, 2.706, 21.997], [1.638, 0.003, 19.631], [6.802, 3.822, 21.71], [3.307, 1.294, 21.517], [5.056, 9.392, 23.526], [3.318, 1.162, 19.33], [6.8, 6.545, 21.517], [1.527, 9.391, 16.149], [6.803, 9.073, 21.707], [1.493, 2.52, 19.838], [10.305, 6.544, 21.513], [8.554, 7.957, 21.997], [6.804, 5.29, 23.101], [1.596, 9.05, 18.103], [1.811, 5.237, 19.085], [8.628, 8.682, 17.865], [8.39, 9.562, 16.046], [5.004, 9.033, 18.116], [1.558, 4.143, 23.523], [3.307, 6.545, 21.516], [5.059, 1.335, 23.476], [5.024, 2.473, 19.857], [8.557, 6.582, 23.467], [7.094, 0.521, 16.367], [6.792, 6.28, 19.324], [10.307, 3.82, 21.708], [5.056, 7.954, 21.998], [1.557, 2.706, 21.996], [10.306, 5.291, 23.096], [8.524, 5.06, 19.792], [6.619, 1.307, 19.465], [8.628, 7.655, 19.744], [5.055, 2.704, 22.0], [6.804, 1.296, 21.516], [2.968, 5.127, 15.682], [7.341, 10.239, 18.37], [3.472, 8.65, 14.322], [5.463, 9.997, 16.31], [3.276, 10.167, 12.312], [2.988, 2.333, 17.713], [4.888, 5.001, 13.691], [7.257, 5.062, 17.629], [1.906, 1.342, 15.474], [5.937, 5.768, 16.216], [4.783, 3.685, 17.481], [10.143, 9.524, 14.718], [0.785, 7.0, 15.622]]}, "run_times": ["melt and quench of 2 cells with the learned potential PET-MAD, 64 runs (157 atoms): 2,708 to 5,599 s each on 4 vCPUs (AMD EPYC, Intel Xeon).", "r²SCAN relaxation, 125 runs (157 atoms): 108 to 845 s each on 16 vCPUs (AMD EPYC, Intel Xeon).", "HSE06 single point, 4 runs (157 atoms): 424 to 968 s each on 16 vCPUs (AMD EPYC, Intel Xeon)."]}